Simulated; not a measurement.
{"material": "amorphous In₃₈Zn₃₆Ga₂₆ oxide", "nominal_atomic_percent": {"Ga": 11.21, "In": 16.38, "O": 56.9, "Zn": 15.52}, "how_its_cells_were_made": "The learned potential PET-MAD-S 1.6 cooled 6 melts of about 102 atoms (starting temperature 3100 to 3500 K) at 68 to 77 K/ps, with its pressure corrected to DFT's, to 45% of their starting temperature, and then to 300 K in a few ps. VASP, in r²SCAN+rVV10 without spin, then relaxed each glass's atoms and volume at 0 K. Springs kept the hot anions from pairing. So fast a quench leaves more disorder than a real glass has, and the composition may really crystallise or unmix.", "cell": "Number 1 of 6. One cell's values scatter about the glass's.", "atoms_in_the_cell": {"Ga": 11, "In": 17, "O": 58, "Zn": 16}, "structure": {"method": "A learned potential's quench, last relaxed in r²SCAN+rVV10 by our DFT code.", "cubic_cell_side_angstrom": 10.905, "positions_angstrom": {"Ga": [[4.08, 8.2, 10.41], [0.3, 9.26, 2.79], [7.41, 5.79, 7.11], [9.88, 6.04, 9.32], [7.2, 2.46, 0.61], [4.12, 7.84, 5.83], [9.21, 0.42, 1.37], [9.3, 4.82, 0.97], [0.27, 0.33, 7.74], [5.65, 2.33, 8.66], [5.28, 0.08, 5.05]], "In": [[1.3, 2.21, 1.77], [3.4, 10.32, 2.36], [1.2, 10.54, 10.51], [8.66, 4.05, 4.3], [7.84, 0.22, 9.34], [9.67, 8.76, 7.16], [4.19, 2.0, 0.08], [6.21, 6.47, 3.67], [3.16, 7.01, 2.57], [10.32, 2.66, 9.62], [2.59, 2.41, 7.86], [5.76, 3.33, 5.46], [2.01, 10.55, 5.26], [3.76, 10.2, 8.0], [5.87, 5.52, 0.08], [1.96, 5.03, 10.69], [4.28, 5.2, 8.39]], "O": [[6.7, 4.44, 3.88], [3.9, 6.17, 6.58], [4.53, 7.63, 4.08], [7.62, 4.08, 6.43], [9.34, 6.5, 0.11], [1.09, 3.39, 3.42], [6.18, 1.32, 10.37], [7.55, 7.69, 2.73], [4.06, 1.27, 8.89], [7.59, 4.29, 0.5], [10.89, 9.65, 8.71], [2.43, 4.25, 8.83], [4.76, 3.37, 7.28], [8.69, 1.8, 10.5], [7.84, 9.28, 8.21], [5.18, 3.75, 9.91], [6.9, 6.95, 5.76], [3.82, 6.33, 10.2], [9.4, 2.16, 5.09], [6.29, 6.03, 8.57], [10.05, 4.41, 8.47], [8.91, 6.73, 7.85], [8.32, 10.07, 0.31], [9.62, 1.29, 7.99], [6.54, 1.44, 4.92], [2.64, 8.78, 6.43], [6.92, 1.38, 7.77], [0.73, 6.65, 9.62], [9.56, 5.0, 2.71], [6.27, 7.55, 0.02], [2.02, 9.12, 3.59], [2.06, 6.16, 4.22], [5.17, 9.51, 6.23], [4.89, 5.76, 2.01], [10.61, 7.79, 3.74], [5.26, 10.59, 3.24], [5.49, 2.51, 1.72], [9.73, 10.39, 3.0], [1.08, 1.47, 9.26], [1.5, 6.17, 1.53], [8.07, 1.68, 2.13], [3.7, 8.57, 1.26], [1.91, 3.26, 6.09], [10.37, 4.87, 5.19], [0.54, 9.11, 1.0], [8.49, 9.44, 5.49], [5.07, 9.0, 9.05], [2.07, 0.84, 3.39], [10.87, 3.95, 0.31], [2.55, 9.16, 9.53], [2.88, 3.44, 1.0], [2.8, 0.58, 0.73], [2.07, 0.4, 7.26], [0.36, 7.35, 6.85], [3.76, 0.91, 5.51], [0.0, 0.94, 0.84], [4.05, 3.79, 4.31], [10.89, 10.47, 5.95]], "Zn": [[8.79, 8.33, 3.94], [6.72, 7.94, 9.08], [4.38, 3.94, 2.42], [10.55, 5.5, 6.9], [6.4, 1.25, 2.94], [0.24, 3.04, 5.16], [7.58, 8.49, 1.03], [1.4, 8.07, 8.38], [0.24, 7.33, 0.54], [6.93, 8.83, 6.44], [0.52, 5.33, 3.25], [2.78, 2.34, 4.43], [1.12, 7.6, 5.1], [2.85, 4.93, 5.46], [8.38, 2.23, 6.82], [9.42, 0.23, 4.79]]}}, "density": {"method": "The volume that VASP's r²SCAN+rVV10 gave after the learned potential's quench.", "known_error": "It was 4% from the measured density (root mean square) in 45 oxide glasses and dense films.", "g_per_cm3": 6.01}, "thermal_conductivity": {"method": "Calculated by the harmonic theory of Allen and Feldman, in r²SCAN+rVV10 without spin, by our plane-wave PAW DFT code. That relaxed the cell's atoms again at its volume, to 0.003 eV/Å, and found its force constants by perturbation theory, at 500 eV and Γ. They were interpolated to 4×4×4 wavevectors, with the long-ranged forces of the Born charges. A mode's diffusivity sums its couplings to the others by the heat flux, and we gave that sum's delta function a Gaussian's standard deviation of 0.97 meV, which is four spacings of the lower half of the modes. The modes have Bose–Einstein statistics, and the structure is frozen at every temperature. Anharmonicity, the long free paths of sound waves, any electrons' heat and a film's interfaces are left out.", "known_error": "It usually reads low, and it failed its check on films. For about 55 bulk oxide glasses at room temperature, it gave a median 0.8 of the measured value, and 0.65 to 1.1 for eight in ten. About a quarter of those were measured as diffusivities, which we multiplied by our own heat capacities. For 19 oxide and nitride films the median was 0.8 too, but that range was 0.5 to 1.6, and it predicted the changes between one laboratory's films no better than assuming none. In–Zn and In–Ga–Zn oxides read 0.45 to 0.75, and no oxide of Hf or Zr could be checked. Other temperatures are nearly unchecked, and the cold values can be much lower still, as Si₃N₄'s was at 100 K.", "at_300_k_w_per_m_k": 0.775, "along_x_y_and_z_at_300_k_w_per_m_k": [0.752, 0.754, 0.819], "by_temperature_w_per_m_k": {"100 K": 0.452, "150 K": 0.583, "200 K": 0.672, "250 K": 0.733, "300 K": 0.775, "400 K": 0.826, "500 K": 0.853, "600 K": 0.87}}, "dielectric_response": {"method": "Perturbation theory in r²SCAN+rVV10 by our DFT code, on a shifted 2×2×2 mesh, with the ions' part from the harmonic modes at Γ. One soft mode can dominate that part in a cell.", "known_error": "These weren't themselves checked against measurements. In 356 oxide cells both constants were a median 2% above those of a method in VASP, whose static constant erred by about 25% against measured oxides. That one was 1.6 to 1.8 times too high for five of nine films with much La or Zr, and only 0.4 to 0.6 of the four highest measured constants, those of Nb₂O₅, SrTa₂O₆, LaLuO₃ and a bismuth borate.", "electronic_dielectric_constant": 4.16, "static_dielectric_constant": 15.1, "mean_born_charges_e": {"Ga": 2.83, "In": 3.25, "O": -2.07, "Zn": 2.1}}, "run_times": ["r²SCAN+rVV10 relaxation, perturbation theory with a field and Allen–Feldman sums in our DFT code (102 atoms): 690 s on 16 vCPUs (AMD EPYC)."]}